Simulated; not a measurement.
{"material": "Bi(0001) on B-ended W₂B(001) (CuAl₂ structure)", "family": "metal films on borides", "design": {"metal": "Bi(0001)", "substrate": "W2B(001):B"}, "interface": "Bi(0001) on B-ended W₂B(001) (CuAl₂ structure)", "metal_structure": "α-arsenic", "model": "A clean film on a clean face, at 0 K. It is strained to a common cell with at least six of its atoms to a layer, and never to a smaller one or a multiple of that, even where the two lattices match, so it usually meets the face at many different sites. The work of adhesion is the work to part them, or twice the metal's surface energy if that is less. The contact angle follows from it by the Young–Dupré equation.", "method": "r²SCAN+rVV10 with PAW at 450 eV, in the DFT code. The learned potential PET-MAD searched for the face's reconstruction and the film's placing, and DFT relaxed the lowest that it found, with the ceramic's lower half held and the film's outer layers rigid. There is no dipole correction. Each material's crystal and surface energy, and an insulator's band edges, were calculated once beforehand, and aren't among this design's timed runs.", "check_against_measurements": {"summary": "The work of adhesion was compared with published wetting, mostly read at second hand (Samsonov 1973, Passerone 2006 and 2007, and others). Nearly all is of liquid drops, whose works were divided by 0.78, the median ratio of the liquids' measured tensions to the calculated surface energies. On 18 pairs, changes were 1.21 J/m² off, against 1.36 for predicting none. All 18 were calculated to wet fully, though 13 were measured at over 90°, perhaps on oxidised faces. Each value is then twice the metal's surface energy, whatever the substrate. With one disputed pair, Cu on TiB₂, the method is no better than predicting no change. The height is unchecked. Those pairs are all on TiB₂, ZrB₂ and HfB₂, so the other borides are unchecked, as are films of Sb, Bi and compounds.", "properties": {"work of adhesion": {"bar": "missed, with an error in a change of 1.21 J/m² where at most 0.45 was allowed, and 55% of signs right where 80% were needed", "least_change_taken_as_resolved": "1.3 J/m²"}}}, "warnings": ["This face's ending names its highest atoms, or an ionic crystal's highest cation, which needn't make up its whole outer plane.", "To fit the cell, the film is strained by over 7% in one direction, far more than a thick film would hold. The work to part is that strained film's, while the metal's surface energy, which sets the contact angle and caps the work of adhesion, is the unstrained one.", "There is no spin–orbit coupling, which weakens the bonds of metallic bismuth, and lowers the conduction edge of a compound of lead or bismuth."], "work_of_adhesion_J_per_m2": 0.62, "work_to_part_J_per_m2": 1.06, "work_to_part_before_sides_relax_J_per_m2": 1.13, "work_to_part_by_PET_MAD_J_per_m2": 0.63, "given_back_as_sides_relax_J_per_m2": {"film": 0.06, "ceramic": 0.02}, "contact_angle_degrees": 0, "metal_surface_energy_J_per_m2": 0.31, "ceramic_surface_energy_mean_of_both_faces_J_per_m2": 3.58, "first_layer_above_highest_ceramic_atom_angstrom": 2.06, "first_layer_to_nearest_ceramic_atom": {"Bi–W": {"least_angstrom": 2.94, "mean_angstrom": 3.01, "film_atoms": 7, "film_atoms_near_the_least": 7, "near_means_within_angstrom": 0.35}, "Bi–B": {"least_angstrom": 2.89, "mean_angstrom": 3.08, "film_atoms": 7, "film_atoms_near_the_least": 6, "near_means_within_angstrom": 0.35}}, "in_the_top_angstrom_of_a_cell_of_the_bare_face": "2 B and 4 W", "area_angstrom2": 123.2, "film_principal_strains": [0.0718, -0.0718], "angle_as_laid_between_film_shortest_in_plane_bond_and_face_shortest_repeat_degrees": 9.5, "k_mesh": [3, 3, 1], "crystals": ["W₂B is indexed in I4/mcm, with a = 5.551 Å, c = 4.748 Å, as DFT relaxed it. It started from the Crystallography Open Database's entry 1511333, which PET-MAD relaxed first.", "Bi is indexed in R-3m, with a = 4.521 Å, c = 12.034 Å, as DFT relaxed it. It started from the Crystallography Open Database's entry 9009658, which PET-MAD relaxed first."], "structure_relaxed_by_PET_MAD": {"cell_angstrom": [[-11.102, 0.0, 0.0], [-5.551, -11.102, 0.0], [0.0, 0.0, 30.689]], "elements": ["W", "W", "W", "W", "W", "W", "W", "W", "W", "W", "W", "W", "W", "W", "W", "W", "B", "B", "B", "B", "B", "B", "B", "B", "W", "W", "W", "W", "W", "W", "W", "W", "W", "W", "W", "W", "W", "W", "W", "W", "B", "B", "B", "B", "B", "B", "B", "B", "W", "W", "W", "W", "W", "W", "W", "W", "W", "W", "W", "W", "W", "W", "W", "W", "B", "B", "B", "B", "B", "B", "B", "B", "W", "W", "W", "W", "W", "W", "W", "W", "W", "W", "W", "W", "W", "W", "W", "W", "B", "B", "B", "B", "B", "B", "B", "B", "Bi", "Bi", "Bi", "Bi", "Bi", "Bi", "Bi", "Bi", "Bi", "Bi", "Bi", "Bi", "Bi", "Bi", "Bi", "Bi", "Bi", "Bi", "Bi", "Bi", "Bi", "Bi", "Bi", "Bi", "Bi", "Bi", "Bi", "Bi", "Bi", "Bi", "Bi", "Bi", "Bi", "Bi", "Bi", "Bi", "Bi", "Bi", "Bi", "Bi", "Bi", "Bi"], "positions_angstrom": [[-6.58, -3.646, 5.502], [-12.13, -3.646, 5.502], [-6.58, -9.197, 5.502], [-12.13, -9.197, 5.502], [-10.066, -1.9, 5.5], [-4.515, -1.9, 5.5], [-10.066, -7.45, 5.5], [-4.515, -7.45, 5.5], [-9.2, -4.514, 5.5], [-3.649, -4.514, 5.5], [-9.2, -10.065, 5.5], [-14.75, -10.065, 5.5], [-7.458, -1.028, 5.502], [-1.908, -1.028, 5.502], [-7.458, -6.579, 5.502], [-13.009, -6.579, 5.502], [-8.325, -2.774, 6.728], [-2.774, -2.774, 6.728], [-8.325, -8.325, 6.728], [-13.876, -8.325, 6.728], [-11.101, -5.549, 6.361], [-5.55, -5.549, 6.361], [-11.101, -11.1, 6.361], [-5.55, -11.1, 6.361], [-9.303, -0.936, 7.799], [-3.752, -0.936, 7.799], [-9.303, -6.487, 7.799], [-3.752, -6.487, 7.799], [-7.346, -4.613, 7.797], [-12.897, -4.613, 7.797], [-7.346, -10.164, 7.797], [-12.897, -10.164, 7.797], [-6.488, -1.797, 7.798], [-0.937, -1.797, 7.798], [-6.488, -7.348, 7.798], [-12.038, -7.348, 7.798], [-10.165, -3.754, 7.798], [-4.614, -3.754, 7.798], [-10.165, -9.305, 7.798], [-15.716, -9.305, 7.798], [-11.102, -5.551, 9.002], [-5.551, -5.551, 9.002], [-5.551, 0.0, 9.002], [0.0, 0.0, 9.002], [-8.326, -2.775, 9.002], [-2.775, -2.775, 9.002], [-8.326, -8.326, 9.002], [-13.877, -8.326, 9.002], [-6.498, -3.711, 10.211], [-12.046, -3.704, 10.201], [-6.502, -9.263, 10.215], [-12.043, -9.261, 10.201], [-10.162, -1.839, 10.204], [-4.607, -1.842, 10.204], [-10.158, -7.393, 10.2], [-4.614, -7.393, 10.198], [-9.265, -4.597, 10.206], [-3.705, -4.613, 10.188], [-9.261, -10.156, 10.189], [-14.813, -10.156, 10.208], [-7.392, -0.941, 10.209], [-1.837, -0.944, 10.194], [-7.396, -6.486, 10.191], [-12.938, -6.498, 10.208], [-8.333, -2.773, 11.385], [-2.768, -2.776, 11.376], [-8.335, -8.32, 11.379], [-13.875, -8.327, 11.378], [-11.1, -5.546, 11.361], [-5.552, -5.55, 11.361], [-5.554, 0.012, 11.365], [-11.101, -0.012, 11.37], [-9.272, -0.944, 12.576], [-3.721, -0.941, 12.528], [-9.274, -6.491, 12.558], [-3.725, -6.496, 12.549], [-7.385, -4.606, 12.563], [-12.933, -4.599, 12.548], [-7.384, -10.156, 12.543], [-12.934, -10.153, 12.579], [-6.498, -1.83, 12.567], [-0.952, -1.824, 12.616], [-6.498, -7.372, 12.578], [-12.043, -7.39, 12.564], [-10.16, -3.712, 12.582], [-4.604, -3.722, 12.572], [-10.152, -9.278, 12.602], [-15.709, -9.265, 12.567], [-11.113, -5.558, 13.271], [-5.549, -5.545, 13.281], [-11.1, -11.125, 13.28], [-5.552, -11.079, 13.291], [-8.322, -2.765, 13.295], [-2.791, -2.78, 13.284], [-8.326, -8.316, 13.286], [-13.881, -8.33, 13.282], [-1.294, -1.574, 15.526], [-5.386, -3.098, 15.381], [-6.018, -7.938, 15.41], [-9.336, -4.762, 15.343], [-10.129, -9.432, 15.497], [-13.37, -6.157, 15.233], [-8.438, 0.13, 15.377], [-7.574, -10.035, 16.983], [-5.99, -0.51, 17.125], [-6.779, -5.286, 17.024], [-9.841, -2.05, 17.112], [-10.952, -6.873, 17.028], [-2.897, -3.571, 17.168], [-14.635, -8.434, 17.098], [0.708, 0.172, 19.565], [-3.257, -1.414, 19.565], [-4.05, -6.172, 19.565], [-7.222, -3.0, 19.565], [-8.015, -7.758, 19.565], [-11.187, -4.586, 19.565], [-11.98, -9.344, 19.565], [-0.878, -1.943, 21.178], [-4.843, -3.529, 21.178], [-5.636, -8.287, 21.178], [-8.808, -5.115, 21.178], [-9.601, -9.873, 21.178], [-12.773, -6.701, 21.178], [-8.015, -0.357, 21.178], [-7.222, -10.402, 23.576], [-5.636, -0.886, 23.576], [-6.429, -5.644, 23.576], [-9.601, -2.472, 23.576], [-10.394, -7.23, 23.576], [-2.464, -4.058, 23.576], [-14.359, -8.816, 23.576], [0.708, 0.172, 25.189], [-3.257, -1.414, 25.189], [-4.05, -6.172, 25.189], [-7.222, -3.0, 25.189], [-8.015, -7.758, 25.189], [-11.187, -4.586, 25.189], [-11.98, -9.344, 25.189]]}, "structure_relaxed_by_DFT": {"cell_angstrom": [[-11.102, 0.0, 0.0], [-5.551, -11.102, 0.0], [0.0, 0.0, 30.689]], "elements": ["W", "W", "W", "W", "W", "W", "W", "W", "W", "W", "W", "W", "W", "W", "W", "W", "B", "B", "B", "B", "B", "B", "B", "B", "W", "W", "W", "W", "W", "W", "W", "W", "W", "W", "W", "W", "W", "W", "W", "W", "B", "B", "B", "B", "B", "B", "B", "B", "W", "W", "W", "W", "W", "W", "W", "W", "W", "W", "W", "W", "W", "W", "W", "W", "B", "B", "B", "B", "B", "B", "B", "B", "W", "W", "W", "W", "W", "W", "W", "W", "W", "W", "W", "W", "W", "W", "W", "W", "B", "B", "B", "B", "B", "B", "B", "B", "Bi", "Bi", "Bi", "Bi", "Bi", "Bi", "Bi", "Bi", "Bi", "Bi", "Bi", "Bi", "Bi", "Bi", "Bi", "Bi", "Bi", "Bi", "Bi", "Bi", "Bi", "Bi", "Bi", "Bi", "Bi", "Bi", "Bi", "Bi", "Bi", "Bi", "Bi", "Bi", "Bi", "Bi", "Bi", "Bi", "Bi", "Bi", "Bi", "Bi", "Bi", "Bi"], "positions_angstrom": [[-6.58, -3.646, 5.502], [-12.13, -3.646, 5.502], [-6.58, -9.197, 5.502], [-12.13, -9.197, 5.502], [-10.066, -1.9, 5.5], [-4.515, -1.9, 5.5], [-10.066, -7.45, 5.5], [-4.515, -7.45, 5.5], [-9.2, -4.514, 5.5], [-3.649, -4.514, 5.5], [-9.2, -10.065, 5.5], [-14.75, -10.065, 5.5], [-7.458, -1.028, 5.502], [-1.908, -1.028, 5.502], [-7.458, -6.579, 5.502], [-13.009, -6.579, 5.502], [-8.325, -2.774, 6.728], [-2.774, -2.774, 6.728], [-8.325, -8.325, 6.728], [-13.876, -8.325, 6.728], [-11.101, -5.549, 6.361], [-5.55, -5.549, 6.361], [-11.101, -11.1, 6.361], [-5.55, -11.1, 6.361], [-9.303, -0.936, 7.799], [-3.752, -0.936, 7.799], [-9.303, -6.487, 7.799], [-3.752, -6.487, 7.799], [-7.346, -4.613, 7.797], [-12.897, -4.613, 7.797], [-7.346, -10.164, 7.797], [-12.897, -10.164, 7.797], [-6.488, -1.797, 7.798], [-0.937, -1.797, 7.798], [-6.488, -7.348, 7.798], [-12.038, -7.348, 7.798], [-10.165, -3.754, 7.798], [-4.614, -3.754, 7.798], [-10.165, -9.305, 7.798], [-15.716, -9.305, 7.798], [-11.102, -5.551, 9.002], [-5.551, -5.551, 9.002], [-5.551, 0.0, 9.002], [0.0, 0.0, 9.002], [-8.326, -2.775, 9.002], [-2.775, -2.775, 9.002], [-8.326, -8.326, 9.002], [-13.877, -8.326, 9.002], [-6.506, -3.727, 10.197], [-12.058, -3.718, 10.196], [-6.507, -9.273, 10.191], [-12.054, -9.275, 10.197], [-10.154, -1.826, 10.193], [-4.594, -1.83, 10.196], [-10.145, -7.387, 10.19], [-4.602, -7.374, 10.196], [-9.273, -4.595, 10.2], [-3.725, -4.6, 10.188], [-9.276, -10.149, 10.189], [-14.823, -10.145, 10.196], [-7.381, -0.96, 10.198], [-1.828, -0.952, 10.191], [-7.382, -6.502, 10.186], [-12.932, -6.507, 10.199], [-8.334, -2.773, 11.372], [-2.776, -2.786, 11.377], [-8.334, -8.319, 11.37], [-13.877, -8.326, 11.376], [-11.103, -5.558, 11.346], [-5.555, -5.547, 11.369], [-5.561, 0.004, 11.36], [-11.096, -0.007, 11.353], [-9.279, -0.952, 12.573], [-3.736, -0.96, 12.532], [-9.286, -6.503, 12.558], [-3.733, -6.506, 12.557], [-7.387, -4.599, 12.56], [-12.924, -4.596, 12.553], [-7.376, -10.148, 12.52], [-12.932, -10.148, 12.578], [-6.507, -1.833, 12.559], [-0.97, -1.816, 12.603], [-6.51, -7.373, 12.582], [-12.044, -7.39, 12.551], [-10.171, -3.709, 12.548], [-4.603, -3.73, 12.594], [-10.142, -9.289, 12.598], [-15.712, -9.267, 12.555], [-11.107, -5.55, 13.287], [-5.559, -5.549, 13.319], [-11.102, -11.124, 13.297], [-5.556, -11.079, 13.296], [-8.332, -2.765, 13.31], [-2.784, -2.785, 13.309], [-8.324, -8.324, 13.296], [-13.875, -8.333, 13.321], [-1.175, -1.614, 15.548], [-5.22, -3.191, 15.438], [-5.886, -7.98, 15.402], [-9.076, -4.857, 15.242], [-10.058, -9.481, 15.528], [-13.28, -6.211, 15.191], [-8.358, 0.054, 15.318], [-7.473, -10.058, 16.985], [-5.937, -0.604, 17.056], [-6.57, -5.413, 17.083], [-9.716, -2.204, 17.055], [-10.801, -6.849, 16.973], [-2.728, -3.67, 17.139], [-14.496, -8.538, 17.052], [0.685, 0.217, 19.423], [-3.28, -1.369, 19.423], [-4.073, -6.126, 19.423], [-7.245, -2.954, 19.423], [-8.038, -7.712, 19.423], [-11.21, -4.54, 19.423], [-12.003, -9.298, 19.423], [-0.901, -1.897, 21.036], [-4.866, -3.483, 21.036], [-5.659, -8.241, 21.036], [-8.831, -5.069, 21.036], [-9.624, -9.827, 21.036], [-12.796, -6.655, 21.036], [-8.038, -0.311, 21.036], [-7.245, -10.356, 23.434], [-5.659, -0.84, 23.434], [-6.452, -5.598, 23.434], [-9.624, -2.426, 23.434], [-10.417, -7.184, 23.434], [-2.487, -4.012, 23.434], [-14.382, -8.77, 23.434], [0.685, 0.217, 25.047], [-3.28, -1.369, 25.047], [-4.073, -6.126, 25.047], [-7.245, -2.954, 25.047], [-8.038, -7.712, 25.047], [-11.21, -4.54, 25.047], [-12.003, -9.298, 25.047]]}, "work_of_adhesion_is_capped": "The calculated work to part is larger than the metal's own work of cohesion, so the work of adhesion is the latter. The work to part is the interface's, and a margin of under about 0.1 J/m² doesn't settle which would break first.", "run_times": ["search of a film's placings with PET-MAD (138 atoms): 106 s on 16 vCPUs (AMD EPYC).", "r²SCAN+rVV10 relaxation of a slab, 5 runs (42 to 138 atoms): 69 to 569 s each on 16 vCPUs (AMD EPYC)."]}